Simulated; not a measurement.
{"material": "amorphous Ta₀.₉Y₀.₁O₂.₄ on GaN", "family": "amorphous insulators on GaN and silicon carbide", "design": {"channel": "GaN", "host": "Ta", "guest": "Y", "share": 0.1, "nitrogen": 0}, "what": "one periodic stack of amorphous Ta₀.₉Y₀.₁O₂.₄ and GaN(0001), with two interfaces", "formula": "Ga120Ta27Y3H18N120O81", "method": "Quenched from the melt with the learned potential PET-MAD, and partly relaxed in r²SCAN with the channel's inner planes held. The barriers use this stack's line-up, HSE06 edges for the channel, and dielectric-dependent PBE0 edges for the vibrating glass. The channel is two mirrored halves, whose backs are capped with hydrogen and face each other across a gap.", "check_against_measurements": {"summary": "Barriers for holes were compared with 18 photoemission values from three groups, mostly of simple oxides on GaN. A change of insulator within one group's values was 0.63 eV off, against 1.03 eV for predicting no change, but among the metal oxides alone it was hardly better than predicting no change. Barriers for electrons failed the same check (1.6 eV off, no better than no change), and oxynitrides, the interface's own dipole and the other properties are unchecked.", "properties": {"barrier for holes": {"bar": "missed, with an error in a change of 0.63 eV, where 0.5 was allowed and predicting no change gives 1.03", "least_change_taken_as_resolved": "0.65 eV"}}, "failed": {"barrier for electrons": "an error in a change of 1.63 eV, against a bar of 0.50 and 1.60 for predicting no change"}}, "known_limit": "Against 12 measured cases on GaN and SiC, ten of this method's conduction edges were within about 0.8 eV, as often high as low. MgO's was about 3 eV too low, and that of an oxide of Al and Ti 1.5 eV too high. So a change in the barrier for electrons between insulators was no better than predicting none.", "caveats": ["By our own rule, a cell is partly crystallised if its cations' strongest Bragg peak is over half a perfect crystal's. Glassy ones have 0.15 to 0.4 of it, and some lie between.", "The hybrid's gaps of these glasses can miss those of real films by about 2 eV either way. Silica's is 9.9 eV against a measured 8.9 (Afanas'ev and Stesmans, 2000), and MgO's barriers on GaN are 2.3 eV for holes and 0.1 for electrons, against a measured 1.2 and 2.8 (Supardan and colleagues, 2019)."], "against_photoemission": "This very pair wasn't compared. In the check's Ta₂O₅ on GaN, the insulator's conduction edge over the channel's valence edge is 0.78 eV above one group's measured value, and the barrier for holes is 0.44 eV above one group's measured value. This design may miss by another amount.", "quench_ps": 13.8, "partly_crystallised": false, "strongest_bragg_peak_of_the_cations": 0.287, "barriers_ev": {"electrons": 1.398, "holes": 1.014}, "r2scan_gap_at_one_k_point_ev": 2.314, "largest_force_left_ev_angstrom": 0.127, "structure_from_learned_potential": {"lattice_angstrom": [[9.567, 5.524, 0.0], [-9.567, 5.524, 0.0], [0.0, 0.0, 46.857]], "sites_fractional": [["Ga", 0.006, 0.5045, 0.5983], ["Ga", 0.1734, 0.8394, 0.6007], ["Ga", 0.0057, 0.0008, 0.5973], ["Ga", 0.172, 0.3382, 0.5989], ["Ga", 0.3397, 0.6759, 0.6006], ["Ga", 0.3386, 0.1748, 0.5985], ["Ga", 0.5054, 0.5077, 0.5992], ["Ga", 0.6718, 0.8363, 0.597], ["Ga", 0.5069, 0.0047, 0.5959], ["Ga", 0.6723, 0.3334, 0.5997], ["Ga", 0.8335, 0.662, 0.5989], ["Ga", 0.8381, 0.1679, 0.5971], ["N", 0.1739, 0.6738, 0.5862], ["N", 0.3376, 0.0063, 0.5855], ["N", 0.1709, 0.1714, 0.5846], ["N", 0.3377, 0.5083, 0.5857], ["N", 0.5041, 0.8366, 0.5842], ["N", 0.5079, 0.3407, 0.586], ["N", 0.6714, 0.6689, 0.5846], ["N", 0.8392, 0.001, 0.5845], ["N", 0.6719, 0.1697, 0.5839], ["N", 0.8369, 0.4979, 0.5843], ["N", 0.0031, 0.8296, 0.5857], ["N", 0.0056, 0.337, 0.5854], ["Ga", 0.1682, 0.6681, 0.544], ["Ga", 0.333, 0.0006, 0.5435], ["Ga", 0.1674, 0.1677, 0.5432], ["Ga", 0.3341, 0.5016, 0.5439], ["Ga", 0.4998, 0.8328, 0.543], ["Ga", 0.5017, 0.3347, 0.5439], ["Ga", 0.6673, 0.6663, 0.5433], ["Ga", 0.8341, 0.9999, 0.543], ["Ga", 0.6675, 0.1678, 0.5428], ["Ga", 0.8335, 0.4993, 0.5434], ["Ga", 0.0003, 0.8318, 0.5438], ["Ga", 0.0012, 0.3342, 0.5435], ["N", 0.0, 0.5, 0.5297], ["N", 0.1667, 0.8333, 0.5297], ["N", 0.0, 0.0, 0.5297], ["N", 0.1667, 0.3333, 0.5297], ["N", 0.3333, 0.6667, 0.5297], ["N", 0.3333, 0.1667, 0.5297], ["N", 0.5, 0.5, 0.5297], ["N", 0.6667, 0.8333, 0.5297], ["N", 0.5, 0.0, 0.5297], ["N", 0.6667, 0.3333, 0.5297], ["N", 0.8333, 0.6667, 0.5297], ["N", 0.8333, 0.1667, 0.5297], ["Ga", 0.0, 0.5, 0.4879], ["Ga", 0.1667, 0.8333, 0.4879], ["Ga", 0.0, 0.0, 0.4879], ["Ga", 0.1667, 0.3333, 0.4879], ["Ga", 0.3333, 0.6667, 0.4879], ["Ga", 0.3333, 0.1667, 0.4879], ["Ga", 0.5, 0.5, 0.4879], ["Ga", 0.6667, 0.8333, 0.4879], ["Ga", 0.5, 0.0, 0.4879], ["Ga", 0.6667, 0.3333, 0.4879], ["Ga", 0.8333, 0.6667, 0.4879], ["Ga", 0.8333, 0.1667, 0.4879], ["N", 0.1667, 0.6667, 0.4743], ["N", 0.3333, 1.0, 0.4743], ["N", 0.1667, 0.1667, 0.4743], ["N", 0.3333, 0.5, 0.4743], ["N", 0.5, 0.8333, 0.4743], ["N", 0.5, 0.3333, 0.4743], ["N", 0.6667, 0.6667, 0.4743], ["N", 0.8333, 1.0, 0.4743], ["N", 0.6667, 0.1667, 0.4743], ["N", 0.8333, 0.5, 0.4743], ["N", 0.0, 0.8333, 0.4743], ["N", 1.0, 0.3333, 0.4743], ["Ga", 0.1667, 0.6667, 0.4325], ["Ga", 0.3333, 1.0, 0.4325], ["Ga", 0.1667, 0.1667, 0.4325], ["Ga", 0.3333, 0.5, 0.4325], ["Ga", 0.5, 0.8333, 0.4325], ["Ga", 0.5, 0.3333, 0.4325], ["Ga", 0.6667, 0.6667, 0.4325], ["Ga", 0.8333, 1.0, 0.4325], ["Ga", 0.6667, 0.1667, 0.4325], ["Ga", 0.8333, 0.5, 0.4325], ["Ga", 0.0, 0.8333, 0.4325], ["Ga", 1.0, 0.3333, 0.4325], ["N", 0.0, 0.5, 0.4188], ["N", 0.1667, 0.8333, 0.4188], ["N", 0.0, 0.0, 0.4188], ["N", 0.1667, 0.3333, 0.4188], ["N", 0.3333, 0.6667, 0.4188], ["N", 0.3333, 0.1667, 0.4188], ["N", 0.5, 0.5, 0.4188], ["N", 0.6667, 0.8333, 0.4188], ["N", 0.5, 0.0, 0.4188], ["N", 0.6667, 0.3333, 0.4188], ["N", 0.8333, 0.6667, 0.4188], ["N", 0.8333, 0.1667, 0.4188], ["Ga", 0.0, 0.5, 0.3771], ["Ga", 0.1667, 0.8333, 0.3771], ["Ga", 0.0, 0.0, 0.3771], ["Ga", 0.1667, 0.3333, 0.3771], ["Ga", 0.3333, 0.6667, 0.3771], ["Ga", 0.3333, 0.1667, 0.3771], ["Ga", 0.5, 0.5, 0.3771], ["Ga", 0.6667, 0.8333, 0.3771], ["Ga", 0.5, 0.0, 0.3771], ["Ga", 0.6667, 0.3333, 0.3771], ["Ga", 0.8333, 0.6667, 0.3771], ["Ga", 0.8333, 0.1667, 0.3771], ["N", 0.1667, 0.6667, 0.3634], ["N", 0.3333, 1.0, 0.3634], ["N", 0.1667, 0.1667, 0.3634], ["N", 0.3333, 0.5, 0.3634], ["N", 0.5, 0.8333, 0.3634], ["N", 0.5, 0.3333, 0.3634], ["N", 0.6667, 0.6667, 0.3634], ["N", 0.8333, 1.0, 0.3634], ["N", 0.6667, 0.1667, 0.3634], ["N", 0.8333, 0.5, 0.3634], ["N", 0.0, 0.8333, 0.3634], ["N", 1.0, 0.3333, 0.3634], ["H", 0.3333, 1.0, 0.3417], ["H", 0.1667, 0.1667, 0.3417], ["H", 0.3333, 0.5, 0.3417], ["H", 0.5, 0.8333, 0.3417], ["H", 0.6667, 0.6667, 0.3417], ["H", 0.6667, 0.1667, 0.3417], ["H", 0.8333, 0.5, 0.3417], ["H", 0.0, 0.8333, 0.3417], ["H", 1.0, 0.3333, 0.3417], ["Ga", 0.0, 0.5045, 0.9982], ["Ga", 0.1677, 0.8352, 0.001], ["Ga", 0.0032, 0.0049, 0.0002], ["Ga", 0.1671, 0.3355, 0.9996], ["Ga", 0.3343, 0.6689, 0.0012], ["Ga", 0.3383, 0.1668, 0.9985], ["Ga", 0.4959, 0.4949, 0.0006], ["Ga", 0.6656, 0.8329, 0.001], ["Ga", 0.5011, 0.0014, 0.0005], ["Ga", 0.6723, 0.3411, 0.9967], ["Ga", 0.833, 0.6688, 0.0012], ["Ga", 0.8352, 0.1695, 0.001], ["N", 0.1668, 0.6675, 0.0135], ["N", 0.3355, 0.0007, 0.0145], ["N", 0.1736, 0.1718, 0.0131], ["N", 0.3315, 0.5007, 0.0144], ["N", 0.5001, 0.8352, 0.0142], ["N", 0.5038, 0.3324, 0.013], ["N", 0.6628, 0.6651, 0.0134], ["N", 0.8336, 0.001, 0.014], ["N", 0.6677, 0.1709, 0.0123], ["N", 0.8351, 0.5029, 0.0142], ["N", 0.0011, 0.8374, 0.0135], ["N", 0.0008, 0.3371, 0.0129], ["Ga", 0.1662, 0.6662, 0.0552], ["Ga", 0.3339, 0.0005, 0.0555], ["Ga", 0.1686, 0.1679, 0.0549], ["Ga", 0.3329, 0.4997, 0.0556], ["Ga", 0.4998, 0.8337, 0.0557], ["Ga", 0.501, 0.3326, 0.0547], ["Ga", 0.6659, 0.6661, 0.0554], ["Ga", 0.8336, 0.0002, 0.0555], ["Ga", 0.6666, 0.1681, 0.0547], ["Ga", 0.8333, 0.4995, 0.0551], ["Ga", 0.0003, 0.834, 0.0554], ["Ga", 0.0006, 0.3346, 0.055], ["N", 0.0, 0.5, 0.0691], ["N", 0.1667, 0.8333, 0.0691], ["N", 0.0, 0.0, 0.0691], ["N", 0.1667, 0.3333, 0.0691], ["N", 0.3333, 0.6667, 0.0691], ["N", 0.3333, 0.1667, 0.0691], ["N", 0.5, 0.5, 0.0691], ["N", 0.6667, 0.8333, 0.0691], ["N", 0.5, 0.0, 0.0691], ["N", 0.6667, 0.3333, 0.0691], ["N", 0.8333, 0.6667, 0.0691], ["N", 0.8333, 0.1667, 0.0691], ["Ga", 0.0, 0.5, 0.1109], ["Ga", 0.1667, 0.8333, 0.1109], ["Ga", 0.0, 0.0, 0.1109], ["Ga", 0.1667, 0.3333, 0.1109], ["Ga", 0.3333, 0.6667, 0.1109], ["Ga", 0.3333, 0.1667, 0.1109], ["Ga", 0.5, 0.5, 0.1109], ["Ga", 0.6667, 0.8333, 0.1109], ["Ga", 0.5, 0.0, 0.1109], ["Ga", 0.6667, 0.3333, 0.1109], ["Ga", 0.8333, 0.6667, 0.1109], ["Ga", 0.8333, 0.1667, 0.1109], ["N", 0.1667, 0.6667, 0.1245], ["N", 0.3333, 1.0, 0.1245], ["N", 0.1667, 0.1667, 0.1245], ["N", 0.3333, 0.5, 0.1245], ["N", 0.5, 0.8333, 0.1245], ["N", 0.5, 0.3333, 0.1245], ["N", 0.6667, 0.6667, 0.1245], ["N", 0.8333, 1.0, 0.1245], ["N", 0.6667, 0.1667, 0.1245], ["N", 0.8333, 0.5, 0.1245], ["N", 0.0, 0.8333, 0.1245], ["N", 1.0, 0.3333, 0.1245], ["Ga", 0.1667, 0.6667, 0.1663], ["Ga", 0.3333, 1.0, 0.1663], ["Ga", 0.1667, 0.1667, 0.1663], ["Ga", 0.3333, 0.5, 0.1663], ["Ga", 0.5, 0.8333, 0.1663], ["Ga", 0.5, 0.3333, 0.1663], ["Ga", 0.6667, 0.6667, 0.1663], ["Ga", 0.8333, 1.0, 0.1663], ["Ga", 0.6667, 0.1667, 0.1663], ["Ga", 0.8333, 0.5, 0.1663], ["Ga", 0.0, 0.8333, 0.1663], ["Ga", 1.0, 0.3333, 0.1663], ["N", 0.0, 0.5, 0.1799], ["N", 0.1667, 0.8333, 0.1799], ["N", 0.0, 0.0, 0.1799], ["N", 0.1667, 0.3333, 0.1799], ["N", 0.3333, 0.6667, 0.1799], ["N", 0.3333, 0.1667, 0.1799], ["N", 0.5, 0.5, 0.1799], ["N", 0.6667, 0.8333, 0.1799], ["N", 0.5, 0.0, 0.1799], ["N", 0.6667, 0.3333, 0.1799], ["N", 0.8333, 0.6667, 0.1799], ["N", 0.8333, 0.1667, 0.1799], ["Ga", 0.0, 0.5, 0.2217], ["Ga", 0.1667, 0.8333, 0.2217], ["Ga", 0.0, 0.0, 0.2217], ["Ga", 0.1667, 0.3333, 0.2217], ["Ga", 0.3333, 0.6667, 0.2217], ["Ga", 0.3333, 0.1667, 0.2217], ["Ga", 0.5, 0.5, 0.2217], ["Ga", 0.6667, 0.8333, 0.2217], ["Ga", 0.5, 0.0, 0.2217], ["Ga", 0.6667, 0.3333, 0.2217], ["Ga", 0.8333, 0.6667, 0.2217], ["Ga", 0.8333, 0.1667, 0.2217], ["N", 0.1667, 0.6667, 0.2354], ["N", 0.3333, 1.0, 0.2354], ["N", 0.1667, 0.1667, 0.2354], ["N", 0.3333, 0.5, 0.2354], ["N", 0.5, 0.8333, 0.2354], ["N", 0.5, 0.3333, 0.2354], ["N", 0.6667, 0.6667, 0.2354], ["N", 0.8333, 1.0, 0.2354], ["N", 0.6667, 0.1667, 0.2354], ["N", 0.8333, 0.5, 0.2354], ["N", 0.0, 0.8333, 0.2354], ["N", 1.0, 0.3333, 0.2354], ["H", 0.3333, 1.0, 0.2571], ["H", 0.1667, 0.1667, 0.2571], ["H", 0.3333, 0.5, 0.2571], ["H", 0.5, 0.8333, 0.2571], ["H", 0.6667, 0.6667, 0.2571], ["H", 0.6667, 0.1667, 0.2571], ["H", 0.8333, 0.5, 0.2571], ["H", 0.0, 0.8333, 0.2571], ["H", 1.0, 0.3333, 0.2571], ["O", 0.7642, 0.8753, 0.7946], ["O", 0.4527, 0.4111, 0.7618], ["O", 0.8446, 0.0142, 0.9194], ["O", 0.6605, 0.7497, 0.6907], ["Ta", 0.0215, 0.177, 0.9348], ["O", 0.7193, 0.5059, 0.9056], ["Ta", 0.4131, 0.1183, 0.818], ["Y", 0.6655, 0.4233, 0.7642], ["O", 0.827, 0.1501, 0.6357], ["O", 0.0563, 0.012, 0.877], ["O", 0.208, 0.3366, 0.7945], ["Ta", 0.3266, 0.3337, 0.6618], ["O", 0.5058, 0.71, 0.7377], ["O", 0.186, 0.1712, 0.6811], ["O", 0.6954, 0.5831, 0.7981], ["O", 0.6391, 0.5439, 0.7263], ["Ta", 0.2482, 0.244, 0.7605], ["O", 0.3762, 0.9463, 0.8081], ["O", 0.1824, 0.2076, 0.9159], ["Ta", 0.4391, 0.1637, 0.7101], ["O", 0.4911, 0.1204, 0.8574], ["Ta", 0.4599, 0.5259, 0.7292], ["O", 0.4667, 0.3146, 0.689], ["O", 0.9948, 0.5039, 0.8929], ["O", 0.3134, 0.0601, 0.9051], ["O", 0.0218, 0.0608, 0.8195], ["Ta", 0.697, 0.0028, 0.9401], ["O", 0.9808, 0.2688, 0.9027], ["O", 0.338, 0.1775, 0.7887], ["O", 0.259, 0.0928, 0.8428], ["Ta", 0.569, 0.5117, 0.8902], ["O", 0.4375, 0.4494, 0.9632], ["O", 0.8766, 0.5085, 0.8286], ["O", 0.617, 0.257, 0.8089], ["Y", 0.8544, 0.718, 0.7192], ["O", 0.9009, 0.5939, 0.691], ["O", 0.2601, 0.379, 0.7335], ["O", 0.8029, 0.6057, 0.6363], ["O", 0.7553, 0.1698, 0.8468], ["Ta", 0.136, 0.9904, 0.6667], ["O", 0.0122, 0.5265, 0.6375], ["O", 0.6534, 0.848, 0.9618], ["O", 0.4249, 0.3337, 0.8821], ["O", 0.2101, 0.6217, 0.8621], ["O", 0.9996, 0.8818, 0.6902], ["Ta", 0.5981, 0.0433, 0.8668], ["Ta", 0.3395, 0.5125, 0.9412], ["O", 0.2887, 0.9705, 0.6889], ["Ta", 0.3403, 0.9772, 0.9403], ["O", 0.0428, 0.1145, 0.7604], ["Ta", 0.658, 0.8879, 0.7186], ["Ta", 0.5179, 0.6905, 0.6618], ["O", 0.8325, 0.1633, 0.9604], ["O", 0.4679, 0.8173, 0.6874], ["O", 0.153, 0.3515, 0.9587], ["O", 0.8981, 0.6354, 0.758], ["Y", 0.3337, 0.732, 0.823], ["O", 0.6022, 0.0215, 0.9071], ["Ta", 0.076, 0.2496, 0.8219], ["Ta", 0.247, 0.1519, 0.883], ["O", 0.8136, 0.8901, 0.7357], ["Ta", 0.8559, 0.4947, 0.6581], ["O", 0.831, 0.8096, 0.8445], ["Ta", 0.021, 0.9095, 0.8418], ["Ta", 0.8529, 0.5489, 0.9397], ["O", 0.1945, 0.8517, 0.9621], ["Ta", 0.3882, 0.9038, 0.6635], ["O", 0.0179, 0.055, 0.9628], ["O", 0.0361, 0.9883, 0.6349], ["O", 0.5219, 0.8746, 0.8499], ["O", 0.2021, 0.3504, 0.6377], ["O", 0.8893, 0.1866, 0.7972], ["O", 0.4001, 0.5126, 0.6879], ["O", 0.3558, 0.1314, 0.9606], ["O", 0.598, 0.5966, 0.8551], ["O", 0.5763, 0.2351, 0.7365], ["O", 0.4867, 0.6728, 0.8095], ["Ta", 0.0959, 0.4208, 0.8786], ["O", 0.7075, 0.3834, 0.9586], ["O", 0.1096, 0.8095, 0.8591], ["O", 0.7344, 0.0327, 0.6908], ["O", 0.2175, 0.8752, 0.6407], ["O", 0.5067, 0.597, 0.9156], ["O", 0.991, 0.5293, 0.9596], ["O", 0.2421, 0.4818, 0.9056], ["O", 0.2866, 0.1351, 0.7335], ["Ta", 0.1251, 0.71, 0.8897], ["O", 0.3426, 0.6543, 0.9615], ["O", 0.1699, 0.2936, 0.8577], ["O", 0.3671, 0.7208, 0.6408], ["O", 0.83, 0.6717, 0.9621], ["O", 0.1428, 0.6445, 0.7941], ["O", 0.8554, 0.4037, 0.7803], ["O", 0.508, 0.9948, 0.9591], ["O", 0.4851, 0.5214, 0.639], ["O", 0.6469, 0.8071, 0.6356], ["O", 0.0062, 0.3693, 0.8372], ["Ta", 0.9721, 0.6291, 0.7944], ["O", 0.6993, 0.0225, 0.7502], ["O", 0.3496, 0.2069, 0.6375], ["Ta", 0.7204, 0.1622, 0.6647], ["Ta", 0.661, 0.7013, 0.8188], ["O", 0.8319, 0.327, 0.6824], ["O", 0.9924, 0.707, 0.9148], ["O", 0.5241, 0.0119, 0.6359], ["O", 0.0219, 0.8106, 0.8068], ["Ta", 0.8167, 0.3243, 0.8169], ["Ta", 0.8498, 0.0303, 0.7717], ["O", 0.6966, 0.3154, 0.6389], ["O", 0.532, 0.0859, 0.6843], ["O", 0.287, 0.8182, 0.9113]]}, "structure_after_r2scan": {"lattice_angstrom": [[9.567, 5.524, 0.0], [-9.567, 5.524, 0.0], [0.0, 0.0, 46.857]], "sites_fractional": [["Ga", 0.0032, 0.5023, 0.5988], ["Ga", 0.1701, 0.8377, 0.6003], ["Ga", 0.003, 0.9986, 0.5973], ["Ga", 0.1684, 0.3356, 0.5988], ["Ga", 0.3368, 0.674, 0.6001], ["Ga", 0.3381, 0.1743, 0.5989], ["Ga", 0.5027, 0.505, 0.5994], ["Ga", 0.6688, 0.8338, 0.5974], ["Ga", 0.5048, 0.0026, 0.5966], ["Ga", 0.6698, 0.332, 0.5997], ["Ga", 0.8311, 0.66, 0.5992], ["Ga", 0.8348, 0.1656, 0.5982], ["N", 0.1705, 0.6717, 0.5862], ["N", 0.336, 0.005, 0.5858], ["N", 0.1694, 0.1693, 0.5849], ["N", 0.3349, 0.5058, 0.5858], ["N", 0.502, 0.8352, 0.5843], ["N", 0.5063, 0.3396, 0.5858], ["N", 0.669, 0.6669, 0.5848], ["N", 0.8364, 0.9995, 0.5849], ["N", 0.6695, 0.1679, 0.5842], ["N", 0.8351, 0.4963, 0.5845], ["N", 0.0006, 0.8279, 0.5856], ["N", 0.002, 0.3344, 0.5857], ["Ga", 0.1674, 0.6676, 0.544], ["Ga", 0.3331, 0.0006, 0.5437], ["Ga", 0.1673, 0.1675, 0.5434], ["Ga", 0.3337, 0.5012, 0.5439], ["Ga", 0.4998, 0.833, 0.543], ["Ga", 0.5016, 0.3347, 0.5438], ["Ga", 0.667, 0.6662, 0.5434], ["Ga", 0.8336, 0.9999, 0.5432], ["Ga", 0.6673, 0.1676, 0.5431], ["Ga", 0.8333, 0.4992, 0.5435], ["Ga", 0.9999, 0.8316, 0.5437], ["Ga", 0.0004, 0.3338, 0.5437], ["N", 0.0, 0.5, 0.5297], ["N", 0.1667, 0.8333, 0.5297], ["N", 0.0, 0.0, 0.5297], ["N", 0.1667, 0.3333, 0.5297], ["N", 0.3333, 0.6667, 0.5297], ["N", 0.3333, 0.1667, 0.5297], ["N", 0.5, 0.5, 0.5297], ["N", 0.6667, 0.8333, 0.5297], ["N", 0.5, 0.0, 0.5297], ["N", 0.6667, 0.3333, 0.5297], ["N", 0.8333, 0.6667, 0.5297], ["N", 0.8333, 0.1667, 0.5297], ["Ga", 0.0, 0.5, 0.4879], ["Ga", 0.1667, 0.8333, 0.4879], ["Ga", 0.0, 0.0, 0.4879], ["Ga", 0.1667, 0.3333, 0.4879], ["Ga", 0.3333, 0.6667, 0.4879], ["Ga", 0.3333, 0.1667, 0.4879], ["Ga", 0.5, 0.5, 0.4879], ["Ga", 0.6667, 0.8333, 0.4879], ["Ga", 0.5, 0.0, 0.4879], ["Ga", 0.6667, 0.3333, 0.4879], ["Ga", 0.8333, 0.6667, 0.4879], ["Ga", 0.8333, 0.1667, 0.4879], ["N", 0.1667, 0.6667, 0.4743], ["N", 0.3333, 1.0, 0.4743], ["N", 0.1667, 0.1667, 0.4743], ["N", 0.3333, 0.5, 0.4743], ["N", 0.5, 0.8333, 0.4743], ["N", 0.5, 0.3333, 0.4743], ["N", 0.6667, 0.6667, 0.4743], ["N", 0.8333, 1.0, 0.4743], ["N", 0.6667, 0.1667, 0.4743], ["N", 0.8333, 0.5, 0.4743], ["N", 0.0, 0.8333, 0.4743], ["N", 1.0, 0.3333, 0.4743], ["Ga", 0.1667, 0.6667, 0.4325], ["Ga", 0.3333, 1.0, 0.4325], ["Ga", 0.1667, 0.1667, 0.4325], ["Ga", 0.3333, 0.5, 0.4325], ["Ga", 0.5, 0.8333, 0.4325], ["Ga", 0.5, 0.3333, 0.4325], ["Ga", 0.6667, 0.6667, 0.4325], ["Ga", 0.8333, 1.0, 0.4325], ["Ga", 0.6667, 0.1667, 0.4325], ["Ga", 0.8333, 0.5, 0.4325], ["Ga", 0.0, 0.8333, 0.4325], ["Ga", 1.0, 0.3333, 0.4325], ["N", 0.0, 0.5, 0.4188], ["N", 0.1667, 0.8333, 0.4188], ["N", 0.0, 0.0, 0.4188], ["N", 0.1667, 0.3333, 0.4188], ["N", 0.3333, 0.6667, 0.4188], ["N", 0.3333, 0.1667, 0.4188], ["N", 0.5, 0.5, 0.4188], ["N", 0.6667, 0.8333, 0.4188], ["N", 0.5, 0.0, 0.4188], ["N", 0.6667, 0.3333, 0.4188], ["N", 0.8333, 0.6667, 0.4188], ["N", 0.8333, 0.1667, 0.4188], ["Ga", 0.0, 0.5, 0.3771], ["Ga", 0.1667, 0.8333, 0.3771], ["Ga", 0.0, 0.0, 0.3771], ["Ga", 0.1667, 0.3333, 0.3771], ["Ga", 0.3333, 0.6667, 0.3771], ["Ga", 0.3333, 0.1667, 0.3771], ["Ga", 0.5, 0.5, 0.3771], ["Ga", 0.6667, 0.8333, 0.3771], ["Ga", 0.5, 0.0, 0.3771], ["Ga", 0.6667, 0.3333, 0.3771], ["Ga", 0.8333, 0.6667, 0.3771], ["Ga", 0.8333, 0.1667, 0.3771], ["N", 0.1667, 0.6667, 0.3634], ["N", 0.3333, 1.0, 0.3634], ["N", 0.1667, 0.1667, 0.3634], ["N", 0.3333, 0.5, 0.3634], ["N", 0.5, 0.8333, 0.3634], ["N", 0.5, 0.3333, 0.3634], ["N", 0.6667, 0.6667, 0.3634], ["N", 0.8333, 1.0, 0.3634], ["N", 0.6667, 0.1667, 0.3634], ["N", 0.8333, 0.5, 0.3634], ["N", 0.0, 0.8333, 0.3634], ["N", 1.0, 0.3333, 0.3634], ["H", 0.3333, 1.0, 0.3417], ["H", 0.1667, 0.1667, 0.3417], ["H", 0.3333, 0.5, 0.3417], ["H", 0.5, 0.8333, 0.3417], ["H", 0.6667, 0.6667, 0.3417], ["H", 0.6667, 0.1667, 0.3417], ["H", 0.8333, 0.5, 0.3417], ["H", 0.0, 0.8333, 0.3417], ["H", 1.0, 0.3333, 0.3417], ["Ga", 0.9962, 0.501, 0.9983], ["Ga", 0.1644, 0.832, 0.0014], ["Ga", 0.9989, 0.0011, 0.0003], ["Ga", 0.1625, 0.3317, 0.9997], ["Ga", 0.3305, 0.6648, 0.001], ["Ga", 0.3345, 0.164, 0.9981], ["Ga", 0.4906, 0.4909, 0.0002], ["Ga", 0.6617, 0.8299, 0.0011], ["Ga", 0.4963, 0.9978, 0.001], ["Ga", 0.6688, 0.3366, 0.9972], ["Ga", 0.8286, 0.664, 0.0007], ["Ga", 0.8303, 0.1656, 0.0013], ["N", 0.1637, 0.6642, 0.0135], ["N", 0.3317, 0.9983, 0.0146], ["N", 0.1695, 0.1683, 0.0129], ["N", 0.3273, 0.4972, 0.0145], ["N", 0.4959, 0.8314, 0.0143], ["N", 0.5002, 0.3294, 0.0128], ["N", 0.6589, 0.6616, 0.013], ["N", 0.8299, 0.9977, 0.0141], ["N", 0.6637, 0.167, 0.0128], ["N", 0.8319, 0.4997, 0.0142], ["N", 0.9969, 0.8334, 0.0132], ["N", 0.9966, 0.3334, 0.013], ["Ga", 0.1659, 0.6658, 0.0552], ["Ga", 0.3334, 0.0004, 0.0556], ["Ga", 0.1682, 0.1676, 0.0548], ["Ga", 0.3325, 0.4995, 0.0556], ["Ga", 0.4992, 0.8331, 0.0557], ["Ga", 0.5005, 0.3323, 0.0546], ["Ga", 0.6653, 0.6655, 0.0551], ["Ga", 0.8331, 0.9998, 0.0556], ["Ga", 0.6661, 0.1676, 0.0549], ["Ga", 0.833, 0.4993, 0.0551], ["Ga", 0.9995, 0.8334, 0.0552], ["Ga", 0.0, 0.3342, 0.055], ["N", 0.0, 0.5, 0.0691], ["N", 0.1667, 0.8333, 0.0691], ["N", 0.0, 0.0, 0.0691], ["N", 0.1667, 0.3333, 0.0691], ["N", 0.3333, 0.6667, 0.0691], ["N", 0.3333, 0.1667, 0.0691], ["N", 0.5, 0.5, 0.0691], ["N", 0.6667, 0.8333, 0.0691], ["N", 0.5, 0.0, 0.0691], ["N", 0.6667, 0.3333, 0.0691], ["N", 0.8333, 0.6667, 0.0691], ["N", 0.8333, 0.1667, 0.0691], ["Ga", 0.0, 0.5, 0.1109], ["Ga", 0.1667, 0.8333, 0.1109], ["Ga", 0.0, 0.0, 0.1109], ["Ga", 0.1667, 0.3333, 0.1109], ["Ga", 0.3333, 0.6667, 0.1109], ["Ga", 0.3333, 0.1667, 0.1109], ["Ga", 0.5, 0.5, 0.1109], ["Ga", 0.6667, 0.8333, 0.1109], ["Ga", 0.5, 0.0, 0.1109], ["Ga", 0.6667, 0.3333, 0.1109], ["Ga", 0.8333, 0.6667, 0.1109], ["Ga", 0.8333, 0.1667, 0.1109], ["N", 0.1667, 0.6667, 0.1245], ["N", 0.3333, 1.0, 0.1245], ["N", 0.1667, 0.1667, 0.1245], ["N", 0.3333, 0.5, 0.1245], ["N", 0.5, 0.8333, 0.1245], ["N", 0.5, 0.3333, 0.1245], ["N", 0.6667, 0.6667, 0.1245], ["N", 0.8333, 1.0, 0.1245], ["N", 0.6667, 0.1667, 0.1245], ["N", 0.8333, 0.5, 0.1245], ["N", 0.0, 0.8333, 0.1245], ["N", 1.0, 0.3333, 0.1245], ["Ga", 0.1667, 0.6667, 0.1663], ["Ga", 0.3333, 1.0, 0.1663], ["Ga", 0.1667, 0.1667, 0.1663], ["Ga", 0.3333, 0.5, 0.1663], ["Ga", 0.5, 0.8333, 0.1663], ["Ga", 0.5, 0.3333, 0.1663], ["Ga", 0.6667, 0.6667, 0.1663], ["Ga", 0.8333, 1.0, 0.1663], ["Ga", 0.6667, 0.1667, 0.1663], ["Ga", 0.8333, 0.5, 0.1663], ["Ga", 0.0, 0.8333, 0.1663], ["Ga", 1.0, 0.3333, 0.1663], ["N", 0.0, 0.5, 0.1799], ["N", 0.1667, 0.8333, 0.1799], ["N", 0.0, 0.0, 0.1799], ["N", 0.1667, 0.3333, 0.1799], ["N", 0.3333, 0.6667, 0.1799], ["N", 0.3333, 0.1667, 0.1799], ["N", 0.5, 0.5, 0.1799], ["N", 0.6667, 0.8333, 0.1799], ["N", 0.5, 0.0, 0.1799], ["N", 0.6667, 0.3333, 0.1799], ["N", 0.8333, 0.6667, 0.1799], ["N", 0.8333, 0.1667, 0.1799], ["Ga", 0.0, 0.5, 0.2217], ["Ga", 0.1667, 0.8333, 0.2217], ["Ga", 0.0, 0.0, 0.2217], ["Ga", 0.1667, 0.3333, 0.2217], ["Ga", 0.3333, 0.6667, 0.2217], ["Ga", 0.3333, 0.1667, 0.2217], ["Ga", 0.5, 0.5, 0.2217], ["Ga", 0.6667, 0.8333, 0.2217], ["Ga", 0.5, 0.0, 0.2217], ["Ga", 0.6667, 0.3333, 0.2217], ["Ga", 0.8333, 0.6667, 0.2217], ["Ga", 0.8333, 0.1667, 0.2217], ["N", 0.1667, 0.6667, 0.2354], ["N", 0.3333, 1.0, 0.2354], ["N", 0.1667, 0.1667, 0.2354], ["N", 0.3333, 0.5, 0.2354], ["N", 0.5, 0.8333, 0.2354], ["N", 0.5, 0.3333, 0.2354], ["N", 0.6667, 0.6667, 0.2354], ["N", 0.8333, 1.0, 0.2354], ["N", 0.6667, 0.1667, 0.2354], ["N", 0.8333, 0.5, 0.2354], ["N", 0.0, 0.8333, 0.2354], ["N", 1.0, 0.3333, 0.2354], ["H", 0.3333, 1.0, 0.2571], ["H", 0.1667, 0.1667, 0.2571], ["H", 0.3333, 0.5, 0.2571], ["H", 0.5, 0.8333, 0.2571], ["H", 0.6667, 0.6667, 0.2571], ["H", 0.6667, 0.1667, 0.2571], ["H", 0.8333, 0.5, 0.2571], ["H", 0.0, 0.8333, 0.2571], ["H", 1.0, 0.3333, 0.2571], ["O", 0.7371, 0.8575, 0.7954], ["O", 0.4252, 0.3927, 0.7612], ["O", 0.8284, 0.0046, 0.9195], ["O", 0.6397, 0.7379, 0.6906], ["Ta", 0.0045, 0.1647, 0.9351], ["O", 0.7036, 0.4868, 0.9058], ["Ta", 0.3815, 0.0978, 0.818], ["Y", 0.6366, 0.4045, 0.7649], ["O", 0.8141, 0.1448, 0.6367], ["O", 0.0297, 0.9983, 0.8782], ["O", 0.1781, 0.3207, 0.7946], ["Ta", 0.3125, 0.3274, 0.6615], ["O", 0.4801, 0.6852, 0.7364], ["O", 0.1757, 0.1573, 0.6802], ["O", 0.6748, 0.5667, 0.7987], ["O", 0.6224, 0.5304, 0.7276], ["Ta", 0.2188, 0.2282, 0.7608], ["O", 0.3459, 0.9261, 0.8081], ["O", 0.1666, 0.2012, 0.9158], ["Ta", 0.4076, 0.1517, 0.7113], ["O", 0.4554, 0.0957, 0.8579], ["Ta", 0.4375, 0.5015, 0.727], ["O", 0.4381, 0.3202, 0.6957], ["O", 0.9758, 0.4948, 0.8964], ["O", 0.2843, 0.0413, 0.9057], ["O", 0.9918, 0.0435, 0.8205], ["Ta", 0.6819, 0.9953, 0.9404], ["O", 0.9584, 0.2591, 0.9044], ["O", 0.3084, 0.1616, 0.7892], ["O", 0.2277, 0.0737, 0.8428], ["Ta", 0.5517, 0.49, 0.8903], ["O", 0.42, 0.4361, 0.9637], ["O", 0.8438, 0.4847, 0.8301], ["O", 0.5845, 0.2362, 0.8098], ["Y", 0.8352, 0.704, 0.7201], ["O", 0.8882, 0.586, 0.6914], ["O", 0.2354, 0.358, 0.7321], ["O", 0.8015, 0.6046, 0.6366], ["O", 0.7192, 0.1451, 0.847], ["Ta", 0.1147, 0.9731, 0.6673], ["O", 0.0044, 0.5173, 0.6382], ["O", 0.6429, 0.8422, 0.9621], ["O", 0.4046, 0.3127, 0.8826], ["O", 0.1798, 0.6037, 0.8623], ["O", 0.9758, 0.8715, 0.6909], ["Ta", 0.5638, 0.0205, 0.8676], ["Ta", 0.3225, 0.4982, 0.9408], ["O", 0.2679, 0.9559, 0.6902], ["Ta", 0.3306, 0.9678, 0.9401], ["O", 0.0138, 0.099, 0.7613], ["Ta", 0.6294, 0.8694, 0.7191], ["Ta", 0.5016, 0.683, 0.661], ["O", 0.8203, 0.1539, 0.9608], ["O", 0.4497, 0.8107, 0.6878], ["O", 0.1381, 0.3395, 0.9591], ["O", 0.8742, 0.6183, 0.7587], ["Y", 0.3066, 0.7133, 0.8232], ["O", 0.58, 0.0134, 0.9081], ["Ta", 0.0457, 0.2319, 0.8223], ["Ta", 0.2237, 0.1359, 0.8832], ["O", 0.7877, 0.8747, 0.7364], ["Ta", 0.8477, 0.4877, 0.6583], ["O", 0.7993, 0.7979, 0.8464], ["Ta", 0.9904, 0.8933, 0.8433], ["Ta", 0.8431, 0.5317, 0.9391], ["O", 0.1892, 0.8419, 0.9625], ["Ta", 0.3755, 0.9013, 0.664], ["O", 0.0049, 0.043, 0.9626], ["O", 0.023, 0.9801, 0.6351], ["O", 0.4886, 0.8497, 0.8516], ["O", 0.1855, 0.3403, 0.6381], ["O", 0.8591, 0.1692, 0.7977], ["O", 0.3749, 0.5072, 0.686], ["O", 0.3449, 0.1217, 0.9603], ["O", 0.5774, 0.571, 0.8549], ["O", 0.5409, 0.2098, 0.7381], ["O", 0.4617, 0.6533, 0.811], ["Ta", 0.0715, 0.4069, 0.8794], ["O", 0.7003, 0.3675, 0.9588], ["O", 0.0811, 0.7947, 0.8605], ["O", 0.707, 0.0215, 0.692], ["O", 0.2076, 0.8717, 0.6407], ["O", 0.4879, 0.5763, 0.9152], ["O", 0.9833, 0.5183, 0.9597], ["O", 0.221, 0.4698, 0.9057], ["O", 0.2525, 0.1113, 0.7346], ["Ta", 0.1057, 0.7002, 0.8909], ["O", 0.3311, 0.6423, 0.9613], ["O", 0.1426, 0.2801, 0.858], ["O", 0.3567, 0.7167, 0.6403], ["O", 0.8166, 0.6518, 0.9619], ["O", 0.1099, 0.6241, 0.7963], ["O", 0.8234, 0.3851, 0.7813], ["O", 0.4986, 0.988, 0.9602], ["O", 0.4757, 0.5144, 0.6391], ["O", 0.636, 0.801, 0.6357], ["O", 0.9709, 0.3452, 0.839], ["Ta", 0.9385, 0.6073, 0.7959], ["O", 0.6632, 0.9963, 0.7513], ["O", 0.3557, 0.2158, 0.6377], ["Ta", 0.704, 0.1536, 0.6654], ["Ta", 0.6367, 0.6822, 0.8196], ["O", 0.8153, 0.3187, 0.6832], ["O", 0.9799, 0.7043, 0.9164], ["O", 0.5172, 0.006, 0.6367], ["O", 0.985, 0.7869, 0.8089], ["Ta", 0.7843, 0.3012, 0.8177], ["Ta", 0.8197, 0.0098, 0.772], ["O", 0.6859, 0.3131, 0.6392], ["O", 0.5093, 0.0891, 0.683], ["O", 0.2735, 0.8077, 0.911]]}, "definitions": "The barrier for holes is the channel's valence edge less the insulator's, and that for electrons is the insulator's conduction edge less the channel's. By our own rule, the glass's valence edge passes over one filled level for every 20 anions, which in oxides usually puts it 0.2 to 0.7 eV under the highest, and with nitrogen can put it further. Its conduction edge passes over up to as many empty levels that are spread over fewer than ten atoms.", "run_times": ["r²SCAN and HSE06 on the channel's crystal (4 atoms): 11 s on 16 vCPUs (Intel Xeon).", "melt, quench and vibrations of the glass with PET-MAD, 6 runs (102 atoms): 2,096 to 2,597 s each on 4 vCPUs (AMD EPYC).", "r²SCAN relaxation of the glass in the DFT code, 6 runs (102 atoms): 348 to 755 s each on 16 vCPUs (AMD EPYC).", "levels of the glass in the DFT code, once with HSE06 and twice with dielectric-dependent PBE0, 6 runs (102 atoms): 241 to 563 s each on 16 vCPUs (AMD EPYC).", "melt and quench of the insulator on the channel with PET-MAD, 10 runs (279 atoms): 862 to 1,894 s each on 16 vCPUs (AMD EPYC, Intel Xeon).", "r²SCAN relaxation of the stack in the DFT code, 10 runs (369 atoms): 432 to 1,360 s each on 16 vCPUs (AMD EPYC, Intel Xeon)."]}